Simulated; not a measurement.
{"material": "amorphous P₂Sn₂O₉ on 4H-SiC", "family": "amorphous insulators on GaN and silicon carbide", "design": {"channel": "4H-SiC", "host": "Sn", "guest": "P", "share": 0.5, "nitrogen": 0}, "what": "one cell of amorphous P₂Sn₂O₉", "formula": "Sn16O72P16", "method": "Quenched from the melt with the learned potential PET-MAD, which also gave the vibrations, and relaxed with its cell in r²SCAN (our DFT code). The gap with vibrations is from one snapshot, so its difference from the gap at rest is noisy. A gap is at Γ. It passes over one filled level for every 20 anions, and up to as many empty ones that are spread over fewer than ten atoms. The optical permittivity is from r²SCAN in VASP.", "check_against_measurements": {"summary": "Barriers for holes were compared with 18 photoemission values from three groups, mostly of simple oxides on GaN. A change of insulator within one group's values was 0.63 eV off, against 1.03 eV for predicting no change, but among the metal oxides alone it was hardly better than predicting no change. Barriers for electrons failed the same check (1.6 eV off, no better than no change), and oxynitrides, the interface's own dipole and the other properties are unchecked.", "properties": {"barrier for holes": {"bar": "missed, with an error in a change of 0.63 eV, where 0.5 was allowed and predicting no change gives 1.03", "least_change_taken_as_resolved": "0.65 eV"}}, "failed": {"barrier for electrons": "an error in a change of 1.63 eV, against a bar of 0.50 and 1.60 for predicting no change"}}, "known_limit": "Against 12 measured cases on GaN and SiC, ten of this method's conduction edges were within about 0.8 eV, as often high as low. MgO's was about 3 eV too low, and that of an oxide of Al and Ti 1.5 eV too high. So a change in the barrier for electrons between insulators was no better than predicting none.", "caveats": ["By our own rule, a cell is partly crystallised if its cations' strongest Bragg peak is over half a perfect crystal's. Glassy ones have 0.15 to 0.4 of it, and some lie between.", "The hybrid's gaps of these glasses can miss those of real films by about 2 eV either way. Silica's is 9.9 eV against a measured 8.9 (Afanas'ev and Stesmans, 2000), and MgO's barriers on GaN are 2.3 eV for holes and 0.1 for electrons, against a measured 1.2 and 2.8 (Supardan and colleagues, 2019)."], "quench_ps": 14.4, "partly_crystallised": false, "density_g_cm3": 3.523, "optical_permittivity_zz": 2.526, "gap_ev": {"r2scan": 2.92, "hse06": 4.062, "dielectric_dependent_pbe0": 6.337, "dielectric_dependent_pbe0_with_vibrations": 6.2}, "cations": {"P": {"anions_around": 4.0, "median_bond_angstrom": 1.538}, "Sn": {"anions_around": 5.375, "median_bond_angstrom": 2.038}}, "largest_force_left_ev_angstrom": 0.054, "structure_from_learned_potential": {"lattice_angstrom": [[11.892, 0.0, 0.0], [0.0, 11.892, 0.0], [0.0, 0.0, 11.892]], "sites_fractional": [["P", 0.469, 0.1781, 0.328], ["O", 0.6942, 0.5853, 0.5812], ["O", 0.2491, 0.4699, 0.3201], ["P", 0.0613, 0.197, 0.6882], ["O", 0.485, 0.8712, 0.3412], ["O", 0.2346, 0.3148, 0.1163], ["O", 0.6448, 0.6346, 0.8594], ["O", 0.4301, 0.5635, 0.7148], ["O", 0.3957, 0.2698, 0.3827], ["O", 0.857, 0.0794, 0.3254], ["O", 0.3695, 0.8948, 0.7801], ["O", 0.1155, 0.1784, 0.572], ["O", 0.5871, 0.0397, 0.1609], ["O", 0.6902, 0.4533, 0.7694], ["Sn", 0.6904, 0.421, 0.5977], ["P", 0.2442, 0.8455, 0.8216], ["O", 0.017, 0.3982, 0.4065], ["O", 0.2793, 0.8948, 0.3409], ["P", 0.4752, 0.3104, 0.9152], ["Sn", 0.4664, 0.7079, 0.4152], ["O", 0.8152, 0.0506, 0.1223], ["P", 0.8025, 0.1154, 0.0117], ["Sn", 0.7006, 0.0324, 0.2837], ["O", 0.986, 0.4454, 0.6135], ["O", 0.1133, 0.631, 0.3081], ["O", 0.5813, 0.9394, 0.7727], ["O", 0.9868, 0.721, 0.6146], ["Sn", 0.1554, 0.4514, 0.6573], ["O", 0.9433, 0.9274, 0.8474], ["O", 0.6007, 0.6908, 0.0618], ["O", 0.3987, 0.0636, 0.3403], ["O", 0.4461, 0.565, 0.5064], ["Sn", 0.7576, 0.9386, 0.8134], ["P", 0.2615, 0.8694, 0.4732], ["O", 0.8375, 0.6112, 0.7698], ["O", 0.382, 0.381, 0.8642], ["O", 0.5564, 0.3855, 0.9887], ["O", 0.8162, 0.2651, 0.8142], ["Sn", 0.4564, 0.6007, 0.1355], ["P", 0.8085, 0.1997, 0.704], ["O", 0.1996, 0.929, 0.9082], ["P", 0.7058, 0.8448, 0.4168], ["Sn", 0.8195, 0.6878, 0.5973], ["Sn", 0.9932, 0.8672, 0.6984], ["O", 0.092, 0.027, 0.327], ["O", 0.5635, 0.2602, 0.8315], ["P", 0.2377, 0.5963, 0.288], ["O", 0.2693, 0.7288, 0.861], ["O", 0.7226, 0.0516, 0.9322], ["Sn", 0.0742, 0.6608, 0.4725], ["Sn", 0.0854, 0.0393, 0.4844], ["P", 0.4272, 0.4883, 0.6076], ["Sn", 0.3422, 0.3574, 0.2382], ["O", 0.2799, 0.6147, 0.1675], ["O", 0.4223, 0.5948, 0.9766], ["O", 0.9182, 0.1331, 0.9603], ["O", 0.7806, 0.4893, 0.9431], ["O", 0.4612, 0.9869, 0.9444], ["O", 0.8168, 0.7949, 0.465], ["O", 0.6831, 0.9682, 0.45], ["O", 0.181, 0.5158, 0.8058], ["O", 0.9725, 0.9749, 0.5787], ["O", 0.1503, 0.1749, 0.973], ["O", 0.4541, 0.2134, 0.2023], ["O", 0.7171, 0.8551, 0.2871], ["O", 0.5881, 0.1626, 0.3653], ["O", 0.8181, 0.4008, 0.4889], ["Sn", 0.0578, 0.0332, 0.9353], ["O", 0.385, 0.9358, 0.1647], ["O", 0.2434, 0.9854, 0.5261], ["O", 0.7851, 0.0753, 0.7124], ["O", 0.3612, 0.8084, 0.5221], ["O", 0.5088, 0.7866, 0.8953], ["O", 0.2724, 0.1085, 0.1294], ["O", 0.7478, 0.231, 0.0376], ["O", 0.9211, 0.5815, 0.4679], ["O", 0.7161, 0.8177, 0.9337], ["O", 0.617, 0.7636, 0.469], ["O", 0.5256, 0.6544, 0.272], ["O", 0.7238, 0.2554, 0.6259], ["O", 0.9317, 0.2145, 0.6534], ["O", 0.1827, 0.579, 0.5579], ["P", 0.3932, 0.9386, 0.2903], ["Sn", 0.6993, 0.3342, 0.914], ["O", 0.0386, 0.9685, 0.0867], ["O", 0.166, 0.8499, 0.7181], ["O", 0.3208, 0.4147, 0.6097], ["O", 0.072, 0.0979, 0.7674], ["P", 0.9401, 0.4465, 0.4896], ["O", 0.3049, 0.6703, 0.368], ["P", 0.7481, 0.5519, 0.835], ["P", 0.6212, 0.7339, 0.9464], ["Sn", 0.4423, 0.081, 0.085], ["P", 0.4828, 0.9096, 0.8475], ["O", 0.4651, 0.4435, 0.1832], ["O", 0.8152, 0.831, 0.699], ["O", 0.1437, 0.8162, 0.4737], ["O", 0.5257, 0.4009, 0.6041], ["P", 0.1827, 0.1953, 0.0967], ["O", 0.4218, 0.2137, 0.9817], ["O", 0.1135, 0.3033, 0.7348], ["Sn", 0.3311, 0.5522, 0.853], ["Sn", 0.977, 0.0593, 0.2105], ["O", 0.0764, 0.1938, 0.1708]]}, "structure_after_r2scan": {"lattice_angstrom": [[11.389, 0.028, 0.061], [0.028, 12.013, -0.001], [0.061, -0.001, 12.218]], "sites_fractional": [["P", 0.4728, 0.1712, 0.3213], ["O", 0.6901, 0.589, 0.5954], ["O", 0.2457, 0.4619, 0.3155], ["P", 0.0697, 0.1948, 0.688], ["O", 0.4854, 0.8587, 0.3238], ["O", 0.2353, 0.3184, 0.1104], ["O", 0.6444, 0.6356, 0.8663], ["O", 0.4257, 0.5607, 0.7166], ["O", 0.3953, 0.2621, 0.3745], ["O", 0.8687, 0.0571, 0.3275], ["O", 0.3721, 0.8921, 0.7811], ["O", 0.128, 0.1761, 0.5753], ["O", 0.5889, 0.0282, 0.1626], ["O", 0.6944, 0.459, 0.773], ["Sn", 0.6911, 0.4252, 0.6066], ["P", 0.2429, 0.8423, 0.8176], ["O", 0.028, 0.3986, 0.432], ["O", 0.2737, 0.8929, 0.3337], ["P", 0.4761, 0.313, 0.9176], ["Sn", 0.4629, 0.6994, 0.4083], ["O", 0.8204, 0.0713, 0.1294], ["P", 0.8022, 0.1199, 0.0147], ["Sn", 0.7041, 0.0223, 0.2836], ["O", 0.966, 0.4491, 0.6258], ["O", 0.099, 0.6194, 0.3117], ["O", 0.5855, 0.9405, 0.782], ["O", 0.9886, 0.7267, 0.615], ["Sn", 0.1441, 0.4549, 0.6628], ["O", 0.9471, 0.9304, 0.8433], ["O", 0.6011, 0.6903, 0.0632], ["O", 0.4033, 0.0562, 0.3318], ["O", 0.4419, 0.5673, 0.5124], ["Sn", 0.7624, 0.9423, 0.8234], ["P", 0.257, 0.8693, 0.4627], ["O", 0.8425, 0.6212, 0.7721], ["O", 0.3742, 0.3794, 0.871], ["O", 0.5585, 0.3931, 0.9839], ["O", 0.8296, 0.2719, 0.8147], ["Sn", 0.4548, 0.5944, 0.1322], ["P", 0.8106, 0.2032, 0.7109], ["O", 0.1973, 0.9219, 0.9056], ["P", 0.7094, 0.838, 0.4137], ["Sn", 0.8158, 0.6945, 0.6047], ["Sn", 0.9925, 0.8749, 0.6911], ["O", 0.1096, 0.0621, 0.3263], ["O", 0.5676, 0.2654, 0.8339], ["P", 0.2288, 0.5872, 0.2878], ["O", 0.2652, 0.7254, 0.8526], ["O", 0.72, 0.0456, 0.9477], ["Sn", 0.0739, 0.6608, 0.4729], ["Sn", 0.0819, 0.0507, 0.4785], ["P", 0.4214, 0.4903, 0.6097], ["Sn", 0.3443, 0.3516, 0.2342], ["O", 0.2724, 0.6101, 0.1712], ["O", 0.4121, 0.5973, 0.9788], ["O", 0.9194, 0.1327, 0.956], ["O", 0.793, 0.4938, 0.9389], ["O", 0.4522, 0.9897, 0.9444], ["O", 0.8223, 0.7955, 0.4712], ["O", 0.6747, 0.9589, 0.4429], ["O", 0.1691, 0.5164, 0.8086], ["O", 0.9707, 0.9822, 0.5749], ["O", 0.1573, 0.177, 0.9677], ["O", 0.4615, 0.2091, 0.1992], ["O", 0.7316, 0.8469, 0.2887], ["O", 0.597, 0.1563, 0.3577], ["O", 0.81, 0.4016, 0.488], ["Sn", 0.0631, 0.0343, 0.9327], ["O", 0.3777, 0.9363, 0.159], ["O", 0.2409, 0.9824, 0.5168], ["O", 0.7807, 0.0824, 0.7278], ["O", 0.3597, 0.8062, 0.5084], ["O", 0.5074, 0.7907, 0.9049], ["O", 0.2701, 0.1135, 0.1284], ["O", 0.7447, 0.2352, 0.0316], ["O", 0.9163, 0.5806, 0.4755], ["O", 0.724, 0.8151, 0.937], ["O", 0.6187, 0.753, 0.4592], ["O", 0.5215, 0.6392, 0.2704], ["O", 0.7227, 0.2608, 0.6372], ["O", 0.9351, 0.2084, 0.652], ["O", 0.1772, 0.5811, 0.5662], ["P", 0.3926, 0.9333, 0.2806], ["Sn", 0.7081, 0.3417, 0.9118], ["O", 0.0447, 0.9716, 0.0832], ["O", 0.1683, 0.8537, 0.7143], ["O", 0.3123, 0.4157, 0.6116], ["O", 0.0812, 0.0984, 0.7669], ["P", 0.9355, 0.4493, 0.5002], ["O", 0.2942, 0.6607, 0.3692], ["P", 0.754, 0.5571, 0.8366], ["P", 0.6238, 0.7344, 0.9512], ["Sn", 0.4446, 0.0802, 0.0841], ["P", 0.4824, 0.9103, 0.854], ["O", 0.4677, 0.4376, 0.1735], ["O", 0.8101, 0.8397, 0.6998], ["O", 0.1342, 0.8168, 0.4628], ["O", 0.5224, 0.4017, 0.6045], ["P", 0.182, 0.2012, 0.0888], ["O", 0.429, 0.2156, 0.9862], ["O", 0.1157, 0.303, 0.7328], ["Sn", 0.3261, 0.5493, 0.8548], ["Sn", 0.9884, 0.0599, 0.2083], ["O", 0.0661, 0.2012, 0.1553]]}, "run_times": ["r²SCAN and HSE06 on the channel's crystal in our DFT code (8 atoms): 8 s on 16 vCPUs (Intel Xeon).", "melt, quench and vibrations of the glass with PET-MAD, 6 runs (104 atoms): 1,321 to 2,279 s each on 4 vCPUs (AMD EPYC, Intel Xeon).", "r²SCAN relaxation of the glass in our DFT code, 6 runs (104 atoms): 208 to 545 s each on 16 vCPUs (AMD EPYC, Intel Xeon).", "levels of the glass in our DFT code, once with HSE06 and twice with dielectric-dependent PBE0, 6 runs (104 atoms): 262 to 427 s each on 16 vCPUs (AMD EPYC, Intel Xeon).", "melt and quench of the insulator on the channel with PET-MAD, 10 runs (284 atoms): 820 to 1,860 s each on 16 vCPUs (AMD EPYC, Intel Xeon).", "r²SCAN relaxation of the stack in our DFT code, 10 runs (380 atoms): 217 to 698 s each on 16 vCPUs (AMD EPYC, Intel Xeon)."]}